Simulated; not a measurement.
{"formula": "Y3RhPt2In2Ge", "space_group": "Amm2", "property": "plasma frequency and Fermi velocity", "method": {"name": "r²SCAN", "program": "The DFT code and BoltzTraP2 26.3.1", "known_error": "In our tests on 28 metals, its plasma frequencies missed the measured ones by 13% in the median and were mostly too high, most of all in the magnets Fe and FeSn, at 1.7 and 2.6 times the measured."}, "notes": ["BoltzTraP2 interpolated the bands from 483 irreducible k-points. The sums over the Fermi surface are at 300 K, without spin–orbit coupling. The plasma frequency is Drude's, unscreened. All electrons are taken to have one mean free path λ, which isn't calculated. Correlations that make electrons heavier are left out."], "values": {"plasma_frequency_eV": 3.57, "rms_fermi_velocity_1e5_m_per_s": 4.17, "resistivity_times_mean_free_path_1e-16_ohm_m2": 17.8, "lowest_plasma_frequency_eV": 2.67, "highest_plasma_frequency_eV": 4.61, "resistivity_times_mean_free_path_along_best_axis_1e-16_ohm_m2": 11.0, "resistivity_times_mean_free_path_along_worst_axis_1e-16_ohm_m2": 28.3}, "structure": {"cell": {"a": 3.757, "b": 13.111, "c": 7.577}, "sites": [["Y", "2a", 0, 0, 0], ["Y", "4d", 0, 0.2003, 0.3685], ["Rh", "2a", 0, 0, 0.532], ["Pt", "4e", 0.5, 0.1673, 0.0758], ["In", "4e", 0.5, 0.1236, 0.7044], ["Ge", "2b", 0.5, 0, 0.314]], "relaxed_in": "r²SCAN", "starting_structure": "a calculated one from the Open Quantum Materials Database"}, "ground_state": {"method": "r²SCAN", "program": "dft", "energy_above_hull_meV_per_atom": 24, "magnetic_order": "none"}, "notes_on_the_results": {"notes": ["The plasma frequency is 4.61 eV along a, 3.14 along b and 2.67 along c, with a root mean square of 3.57. On their own k-mesh, these sums have 0.58 states per eV and atom at the Fermi level.", "The resistivity times λ is 11.0 × 10⁻¹⁶ Ω m² along a, 23.7 along b and 28.3 along c, with a harmonic mean of 17.8."]}, "run_times": {"this_property": ["r²SCAN single point with band energies (9 atoms, 256 k-points, bands at 78 k-points): 36 s on 4 vCPUs (AMD EPYC).", "r²SCAN single point with band energies, 4 runs (9 atoms, 256 k-points): from 14 s (bands at 195 k-points) to 32 s (bands at 320 k-points) on 16 vCPUs (AMD EPYC), summing to 91 s.", "BoltzTraP2, band interpolation and Boltzmann transport, 3 runs (9 atoms, 6 bands): from 3 s (78 irreducible k-points) to 6 s (483 irreducible k-points) on 4 vCPUs (AMD EPYC), summing to 13 s.", "Together these used 28 vCPU-minutes."]}}